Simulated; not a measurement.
{"formula": "Sr5Mo2N7", "space_group": "P-1", "property": "point defect", "of": {"defect": "S on N's site", "site": ["N", "2i", 0.4672, 0.3465, 0.4223]}, "method": {"name": "DD-RSH-CAM supercell at one k-point, with the atoms held where r²SCAN left them after a search in PBEsol, and corrected for its size", "program": "VASP 6.6.1, with our DFT code for the band gap and the permittivities, and pydefect 0.10.1 for the correction", "known_error": "Seventeen donors' levels were 0.19 eV from measured ones on average, but the six deeper than 0.1 eV were 0.4 off and the worst 1.7."}, "notes": ["Charges from +1 to −1 were calculated, in a supercell of 56 atoms whose images lie 9.9 Å apart. There, at one mean-value k-point, away from Γ, VASP relaxed eleven defect structures with PBEsol, and then, with r²SCAN, the best at each charge that the defect held. A relaxation stops, often at its first step in the second functional, once it is predicted to gain under 4 meV more in the first or 8 meV in the second, and that gain is counted. One that runs out of steps may have up to 50 meV left. The size correction (after Kumagai and Oba) uses a static permittivity of 12.0 to 18.0 by axis. Of three sites it is on the one that is lowest at a charge of +1, by 0.48 and 0.60 eV in PBEsol. Its other charges were started only there, and on another site its levels may differ. Of the seven sites that N has, only three were calculated.", "VASP then ran DD-RSH-CAM on three of the defect's structures and on the perfect cell, with the atoms held. Those are the states that were stable in r²SCAN or might become so, and the hybrid hasn't tested any other charge. The valence-band top is the perfect cell's highest level, moved by r²SCAN's step from its k-point to the true top, and the gap of 2.7 eV is DD-RSH-CAM's by our DFT code. DD-RSH-CAM's share of exact exchange falls from 100% at short range to 19% at long range, which is the inverse of the crystal's electronic permittivity, and is half way between at 0.4 Å. Where a band edge is made of d levels whose shell isn't full, DD-RSH-CAM's gap can be far too wide: by 1 to 3 eV in the monoxides from MnO to NiO (Liu et al., 2020, J. Phys.: Condens. Matter 32, 015502). In our tests it is 0.7 eV too wide in TiO₂, whose shell is empty, and in LiCoO₂, whose cobalt has no moment, it is 6.5 eV where HSE06 gives 4.2.", "Only the nearest neighbours are listed, so longer bonds may be left out.", "The remaining notes are on the crystal's structure and ground state.", "The gap in r²SCAN is typically 20 to 30% too narrow, by our tests."], "caution": "Some of these results are doubtful; see the notes after them.", "values": {"host_band_gap_eV": 2.66, "stable_charges": [1, 0], "further_charges_may_be_stable": true, "transition_levels": [{"charges": "+1/0", "above_valence_band_eV": 1.82, "below_conduction_band_eV": 0.84}]}, "structure": {"cell": {"a": 6.453, "b": 9.26, "c": 9.316, "alpha": 64.71, "beta": 83.38, "gamma": 89.38}, "sites": [["Sr", "2i", 0.0959, 0.2087, 0.4241], ["Sr", "2i", 0.2057, 0.4158, 0.6483], ["Sr", "2i", 0.237, 0.0115, 0.0595], ["Sr", "2i", 0.3473, 0.5904, 0.1746], ["Sr", "2i", 0.3972, 0.845, 0.7383], ["Mo", "2i", 0.0783, 0.3563, 0.0252], ["Mo", "2i", 0.3802, 0.785, 0.4134], ["N", "2i", 0.0318, 0.5518, 0.8234], ["N", "2i", 0.0892, 0.8082, 0.9645], ["N", "2i", 0.15, 0.6729, 0.3989], ["N", "2i", 0.2694, 0.9491, 0.4584], ["N", "2i", 0.3476, 0.2991, 0.0514], ["N", "2i", 0.451, 0.1359, 0.783], ["N", "2i", 0.4672, 0.3465, 0.4223]], "relaxed_in": "r²SCAN", "starting_structure": "a measured one from the Crystallography Open Database"}, "ground_state": {"method": "r²SCAN", "program": "our DFT code", "energy_above_hull_meV_per_atom": 0, "magnetic_order": "none"}, "notes_on_the_results": {"notes": ["As the Fermi level rises through the gap, the defect's charge goes from +1 to 0. (+1/0) lies 1.82 eV above the valence-band top and 0.84 eV below the conduction-band bottom. No negative state was found to be stable in the gap (but no starting structure put a second electron into the first one's distortion).", "Counting from the valence-band top, the study from r²SCAN's energies, in HSE06's gap of 2.1 eV, has (+1/0) at 1.27 eV. That puts (+1/0) 0.82 eV below HSE06's conduction-band bottom. That study's energy at a charge of 0 isn't plain r²SCAN's, whose self-interaction tends to spread a carrier. The trapped electron's energy is taken from its orbital, as calculated in the same structure without that carrier.", "At a charge of +1, it has 1 Mo at 2.30 Å and 1 Sr at 2.76 Å, where N had 1 Mo at 1.88 Å and 1 Sr at 2.64 Å. At a charge of 0, with one unpaired electron and 77% of the atoms' spin on one Mo, it has 1 Mo at 2.34 Å and 2 Sr at 2.74 to 2.83 Å, where N had 1 Mo at 1.88 Å and 2 Sr at 2.64 to 2.72 Å.", "At a charge of +1, DD-RSH-CAM leaves a force of 0.9 eV/Å, net of any in the perfect cell, on an atom, so that state might gain up to some tenths of an eV by relaxing. With self-interaction taken out, the study in r²SCAN traps an electron 0.82 eV from the conduction-band bottom, at a charge of 0. Methods can differ by half an eV or more on such a carrier, even on one structure.", "At a charge of −1 the extra electrons spread widely from each of the search's usual starting structures that settled in PBEsol, whose conduction band lies too low. So three distorted starting structures were relaxed again at a k-point where that band lies 0.17 eV higher. The lowest structure that kept those electrons localised gave no such state back at the usual k-point, with its atoms held. A DX centre isn't ruled out."]}, "run_times": {"this_property": ["Our DFT code, r²SCAN DFPT permittivity and Born charges with their ground state (28 atoms, 48 k-points, further k-points of its own for the field's response): 58 s on 16 vCPUs (AMD EPYC).", "Our DFT code, RPA@r²SCAN dielectric matrix at one q-point with its ground state (28 atoms, 2 k-points, 2,084 empty bands, 150 eV screening cutoff): 2.2 min on 16 vCPUs (AMD EPYC).", "Our DFT code, DD-RSH-CAM single point (28 atoms, 36 k-points): 6.2 min on 32 vCPUs (AMD EPYC).", "Our DFT code, DD-RSH-CAM's screened stand-in single point with band energies (28 atoms, 36 k-points, bands at 2 k-points): 5.0 min on 32 vCPUs (AMD EPYC).", "Our DFT code, r²SCAN single point (28 atoms, 24 k-points): 8 s on 16 vCPUs (AMD EPYC).", "Our DFT code, HSE06 single point with band energies (28 atoms, 36 k-points, bands at 2 k-points): 4.9 min on 32 vCPUs (AMD EPYC).", "Our DFT code, r²SCAN single point with band energies (28 atoms, 48 k-points, bands at 4 k-points): 15 s on 16 vCPUs (AMD EPYC).", "Our DFT code, r²SCAN DFPT Γ-point phonons, permittivity and Born charges with their ground state (28 atoms, 48 k-points, further k-points of its own for the field's response): 3.7 min on 16 vCPUs (AMD EPYC).", "pydefect, finite-size charge corrections, 22 runs: 2 to 3 s each on 4 vCPUs (AMD EPYC), summing to 53 s.", "Its runs, timed or not, include those on the perfect crystal, and the semilocal search for the defect's structures."]}}